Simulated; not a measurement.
{"formula": "RbK2Gd(PO4)2", "space_group": "P-3m1", "property": "band gap", "method": {"name": "HSE06, without phonons or spin–orbit coupling", "program": "dft", "known_error": "In our tests on 19 crystals other than halides to which it gave over 6 eV, HSE06 missed the measured gap, mostly an edge of absorption, by 0.65 eV on average, and was usually too narrow."}, "notes": ["The least direct gap is taken within one spin.", "HSE06 with spin–orbit coupling isn't set up here for magnets.", "The remaining notes are on the crystal's structure and ground state.", "r²SCAN can choose the wrong magnetic order, or give one to a crystal that really has none."], "caution": "The crystal's structure or ground state is in some doubt; see the notes after the results.", "structure": {"cell": {"a": 5.707, "c": 7.738}, "sites": [["Rb", "1a", 0, 0, 0], ["K", "2d", "1/3", "2/3", 0.2715], ["Gd", "1b", 0, 0, 0.5], ["P", "2d", "1/3", "2/3", 0.7452], ["O", "2d", "1/3", "2/3", 0.9397], ["O", "6i", 0.1866, 0.8134, 0.6722]], "relaxed_in": "r²SCAN", "starting_structure": "a calculated one from the Open Quantum Materials Database"}, "values": {"band_gap_eV": 6.57, "gap_type": "indirect", "valence_top_at": "K", "conduction_bottom_at": "Γ", "least_direct_gap_eV": 6.7, "least_direct_gap_at": "Γ", "band_gap_with_spin_orbit_eV": null}, "ground_state": {"method": "r²SCAN", "program": "dft", "energy_above_hull_meV_per_atom": 11, "band_gap_eV": 4.57, "magnetic_order": "ferromagnetic", "kind_of_order_is_decided_in_this_method": false}, "notes_on_the_results": {"notes": ["Both edges belong to the majority spin.", "The remaining notes are on the crystal's structure and ground state.", "The magnetic order is undecided, since the lowest states are too close to rank with confidence."]}, "run_times": {"this_property": ["HSE06 single point with band energies (14 atoms, 36 k-points, bands at 3 k-points, spin-polarised): 32 s on 16 vCPUs (Intel Xeon)."]}}